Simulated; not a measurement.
{"material": "amorphous Ge₄₈Si₁₆S₃₆", "nominal_atomic_percent": {"Ge": 48.0, "S": 36.0, "Si": 16.0}, "how_its_cells_were_made": "A learned potential (a NEP) cooled 6 melts of about 100 atoms (starting temperature 1200 K) at 0.7 K/ps, under 0.3 GPa, and another, PET-MAD, annealed them. VASP, in r²SCAN+rVV10 without spin, then relaxed each glass's atoms and volume at 0 K. The melts were cooled under a load, which was chosen to bring six trial glasses near their measured densities. So fast a quench leaves more disorder than a real glass has, and the composition may really crystallise or unmix.", "cell": "Number 5 of 6. One cell's values scatter about the glass's.", "atoms_in_the_cell": {"Ge": 48, "S": 36, "Si": 16}, "structure": {"method": "A learned potential's quench, last relaxed in r²SCAN+rVV10 by our DFT code.", "cubic_cell_side_angstrom": 13.405, "positions_angstrom": {"Ge": [[4.95, 3.6, 3.95], [7.23, 13.06, 7.3], [12.38, 10.27, 7.32], [1.67, 12.68, 12.06], [3.81, 11.48, 7.76], [4.19, 5.49, 2.55], [8.64, 2.06, 4.0], [5.66, 1.6, 6.74], [8.05, 13.25, 4.99], [5.89, 13.33, 3.63], [7.57, 12.07, 11.28], [6.42, 2.09, 2.57], [8.3, 10.83, 2.14], [5.39, 7.58, 2.24], [3.7, 4.49, 7.56], [5.35, 9.5, 3.74], [2.66, 11.54, 5.59], [3.67, 8.53, 0.77], [12.99, 13.24, 3.92], [9.7, 11.52, 4.01], [1.74, 0.21, 2.6], [6.2, 2.65, 0.02], [0.3, 12.01, 6.04], [3.47, 0.01, 4.29], [0.27, 8.87, 12.2], [8.59, 8.27, 5.95], [8.38, 0.3, 9.49], [1.6, 6.54, 11.28], [6.27, 9.16, 5.91], [8.52, 3.96, 5.78], [4.79, 9.4, 10.55], [1.12, 10.71, 10.71], [2.82, 9.86, 9.24], [1.77, 8.41, 2.37], [5.28, 11.34, 11.92], [1.74, 5.92, 2.91], [10.49, 9.83, 5.68], [5.95, 11.35, 2.32], [4.58, 4.6, 0.27], [1.9, 11.84, 0.93], [11.23, 1.74, 3.88], [4.22, 10.91, 0.65], [11.91, 11.49, 2.54], [0.24, 10.0, 1.24], [3.88, 7.5, 11.93], [6.08, 3.94, 6.06], [2.98, 9.44, 4.32], [8.99, 6.08, 7.06]], "S": [[11.73, 9.03, 10.9], [12.1, 2.34, 9.01], [9.1, 4.5, 1.05], [10.74, 6.01, 8.49], [13.26, 8.19, 7.46], [5.42, 5.89, 12.04], [11.49, 12.57, 10.31], [9.48, 3.7, 10.97], [0.74, 1.36, 11.99], [11.87, 3.15, 5.6], [4.18, 1.27, 12.86], [2.4, 4.37, 12.81], [2.12, 6.11, 8.85], [11.25, 12.61, 0.67], [6.68, 1.68, 10.36], [8.13, 0.12, 13.03], [9.03, 10.48, 12.07], [2.04, 2.34, 1.87], [0.74, 13.22, 7.92], [10.53, 8.11, 1.18], [8.96, 2.79, 7.68], [7.46, 5.8, 8.72], [5.16, 7.26, 6.52], [9.25, 6.84, 11.62], [6.72, 9.62, 9.26], [2.22, 2.88, 6.68], [12.04, 2.52, 1.91], [12.0, 5.09, 13.1], [7.11, 7.54, 0.71], [2.0, 6.0, 5.25], [8.69, 7.29, 3.77], [10.86, 0.03, 6.98], [4.06, 3.58, 9.65], [11.73, 5.5, 3.29], [11.95, 8.53, 4.48], [3.64, 0.18, 9.21]], "Si": [[11.19, 4.4, 1.54], [3.68, 2.05, 5.41], [9.92, 5.05, 12.54], [8.52, 8.53, 1.86], [5.09, 1.87, 9.01], [12.39, 10.68, 9.75], [1.95, 8.06, 7.91], [10.93, 2.18, 7.23], [9.21, 5.55, 9.91], [10.81, 7.38, 3.15], [3.86, 13.1, 11.34], [3.1, 7.69, 5.91], [6.11, 10.88, 7.6], [12.21, 0.26, 8.63], [2.23, 2.29, 13.17], [9.3, 11.87, 0.25]]}}, "density": {"method": "The volume that VASP's r²SCAN+rVV10 gave after the learned potential's quench.", "known_error": "It was about 4% under the measured density in 32 chalcogenide glasses and films.", "g_per_cm3": 3.51}, "thermal_conductivity": {"method": "Calculated by the harmonic theory of Allen and Feldman, in r²SCAN+rVV10 without spin, by our plane-wave PAW DFT code. That relaxed the cell's atoms again at its volume, to 0.003 eV/Å, and found its force constants by perturbation theory, at 300 eV and Γ. They were interpolated to 4×4×4 wavevectors. The long-ranged forces of the Born charges are left out in this cell, and the levels there are smeared by 0.05 eV. A mode's diffusivity sums its couplings to the others by the heat flux, and we gave that sum's delta function a Gaussian's standard deviation of 0.66 meV, which is four spacings of the lower half of the modes. The modes have Bose–Einstein statistics, and the structure is frozen at every temperature. Anharmonicity, the long free paths of sound waves, any electrons' heat and a film's interfaces are left out.", "known_error": "It usually reads low, and it failed its check on changes. For about 35 chalcogenide glasses and films at room temperature, it gave a median of about 0.75 of the measured value, and 0.6 to 1.15 for eight in ten. Most bulk selenides read about 0.7, as did Ge₂Sb₂Te₅, the best-measured film, while one laboratory's films and two Te-rich glasses mostly read high. It followed the changes among bulk Ge–Ga–Se glasses, but among like tellurides it did worse than assuming none. Other temperatures are unchecked, and many such glasses soften or crystallise below 600 K.", "at_300_k_w_per_m_k": 0.282, "along_x_y_and_z_at_300_k_w_per_m_k": [0.239, 0.279, 0.328], "by_temperature_w_per_m_k": {"100 K": 0.232, "150 K": 0.259, "200 K": 0.272, "250 K": 0.278, "300 K": 0.282, "400 K": 0.286, "500 K": 0.288, "600 K": 0.289}, "notes_on_the_results": {"cautions": ["Its response to a field was very uneven, or off by over 10% by the program's estimate, so it was run again without the field."]}}, "run_times": ["r²SCAN+rVV10 relaxation, perturbation theory with a field and Allen–Feldman sums in our DFT code (100 atoms): 749 s on 16 vCPUs (AMD EPYC).", "r²SCAN+rVV10 relaxation, perturbation theory and Allen–Feldman sums in our DFT code (100 atoms): 508 s on 16 vCPUs (AMD EPYC)."]}